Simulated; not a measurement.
{"material": "amorphous NdScO₃ on Si", "family": "amorphous insulators on silicon, germanium and other cubic channels", "design": {"channel": "Si", "host": "Nd", "guest": "Sc", "share": 0.5, "nitrogen": 0}, "what": "one periodic stack of amorphous NdScO₃ and Si(001), with two interfaces", "formula": "Nd22Sc22O82Si88", "method": "A stack is periodic, with two abrupt interfaces on Si(001), and has no native oxide, interlayer, hydrogen or fixed charge. The insulator has just enough extra anions to take the electrons of the faces' cut bonds. The insulator was melted and quenched between the faces by the learned potential PET-MAD, with every mass set to 25 u, under restraints that keep the channel whole, its back bonds free of anions, the anions apart and the film unpolarised. Then r²SCAN relaxed it for up to about eight steps at one k-point, with the channel's inner planes held, and lined up the two sides by the potentials at their atoms. The insulator's edges are medians over 6 cells of the glass alone, which PET-MAD quenched and r²SCAN relaxed. They are from PBE0 with 1/ε∞ of exact exchange, in one snapshot of PET-MAD's zero-point and 300 K vibrations. The channel's edges are HSE06's at r²SCAN's lattice, with the valence edge raised as spin–orbit coupling raises r²SCAN's. The code is our DFT code, but for the channel's lattice and spin–orbit shift and the glass's ε∞, which are VASP's.", "check_against_measurements": {"summary": "This method failed its check, against internal photoemission from one group on 12 channels and photoemission from seven groups on silicon. Between channels, a change in the insulator's conduction edge over the channel's valence edge was 0.68 eV off (root mean square), where 0.5 was allowed and predicting no change gives 0.70. A change of insulator was 0.69 eV off for electrons, against 0.64, and 0.87 for holes, against 0.92. Without silica, both were about twice as far off as predicting no change. Against internal photoemission, the conduction edges of insulators other than silica lay 0.5 eV too low on silicon, on average, and 0.5 eV too high on germanium. Barriers for holes were 0.7 eV too high on average, and Al₂O₃'s and HfO₂'s on silicon 0.9 to 2.3 eV too high. Nine of the alloy channels weren't compared, SiGe among them. The channel's gap, which the barrier for electrons subtracts, is unchecked, as are the density, the permittivity and the bonds.", "properties": {}}, "known_limit": "Where our DFT code holds a lanthanide's 4f shell in the core, it uses pslibrary's PAW files with an added f projector. That projector was set by agreement with VASP, so a repeat in VASP isn't wholly independent.", "caveats": ["The potential feels no long-range field, and it sets where the ions near the interface end up, and so the interface's dipole. Melting eight pairs again in r²SCAN moved their mean barriers by up to 0.7 eV, and the standard errors leave that out.", "A stack has a gap if r²SCAN gives it over 0.3 eV at its one k-point. The others are averaged in, and the mean is unsound if they are the majority.", "The learned potential treated Nd as La. DFT has Nd with its 4f shell in the core, so the edges leave out any 4f levels.", "By our own rule, a cell is partly crystallised if its cations' strongest Bragg peak is over half a perfect crystal's. Glassy ones have 0.15 to 0.4 of it, and some lie between.", "The hybrid's gaps of these glasses can miss those of real films by about 2 eV either way. Silica's is 9.9 eV against a measured 8.9 (Afanas'ev and Stesmans, 2000)."], "against_photoemission": "This very pair wasn't compared. In the check's LaScO₃ on Si, the insulator's conduction edge over the channel's valence edge is 0.18 eV below one group's measured value, and the barrier for holes is within 0.1 eV of what follows from that group's gap of the insulator. In the check's Sc₂O₃ on Si, the insulator's conduction edge over the channel's valence edge is 0.33 eV below one group's measured value, and the barrier for holes is 0.51 eV above what follows from that group's gap of the insulator. This design may miss by another amount.", "this_stack": {"electron_barrier_ev": 1.715, "hole_barrier_ev": 2.529, "r2scan_gap_at_one_k_point_ev": 1.244}, "mean_of_all_stacks": {"electron_barrier_ev": 1.686, "hole_barrier_ev": 2.557, "percent_with_a_gap": 100.0}, "partly_crystallised": false, "strongest_bragg_peak_of_the_cations": 0.327, "mean_atom_of_the_channel_faces": {"bonds_to_insulator_anions": 2.0, "bonds_to_insulator_cations": 0.0, "bonds_along_the_face": 0.0, "share_with_under_four_bonds": 0.0}, "largest_force_left_ev_angstrom": 0.035, "quench_ps": 13.8, "structure_from_learned_potential": {"lattice_angstrom": [[10.88, 0.0, 0.0], [0.0, 10.88, 0.0], [0.0, 0.0, 30.981]], "sites_fractional": [["Si", 0.019, 0.0207, 0.4405], ["Si", 0.222, 0.2369, 0.4397], ["Si", 0.9849, 0.4762, 0.4338], ["Si", 0.2796, 0.768, 0.4433], ["Si", 0.4867, 0.9839, 0.4398], ["Si", 0.7621, 0.2844, 0.4463], ["Si", 0.5158, 0.5249, 0.4328], ["Si", 0.7313, 0.7201, 0.4382], ["Si", 0.1223, 0.3683, 0.3912], ["Si", 0.3748, 0.129, 0.3988], ["Si", 0.1281, 0.8732, 0.3995], ["Si", 0.3713, 0.6316, 0.3931], ["Si", 0.6286, 0.3776, 0.3948], ["Si", 0.8677, 0.1297, 0.4009], ["Si", 0.6286, 0.8743, 0.3966], ["Si", 0.8743, 0.6209, 0.3934], ["Si", 0.9926, 0.2439, 0.3509], ["Si", 0.2508, 0.0005, 0.3532], ["Si", 0.0024, 0.7518, 0.3529], ["Si", 0.249, 0.5, 0.3509], ["Si", 0.4998, 0.2501, 0.3528], ["Si", 0.7513, 0.0024, 0.3534], ["Si", 0.5022, 0.7532, 0.3507], ["Si", 0.7501, 0.4992, 0.3495], ["Si", 0.125, 0.125, 0.3073], ["Si", 0.375, 0.375, 0.3073], ["Si", 0.125, 0.625, 0.3073], ["Si", 0.375, 0.875, 0.3073], ["Si", 0.625, 0.125, 0.3073], ["Si", 0.875, 0.375, 0.3073], ["Si", 0.625, 0.625, 0.3073], ["Si", 0.875, 0.875, 0.3073], ["Si", 0.0, 0.0, 0.2634], ["Si", 0.25, 0.25, 0.2634], ["Si", 0.0, 0.5, 0.2634], ["Si", 0.25, 0.75, 0.2634], ["Si", 0.5, 0.0, 0.2634], ["Si", 0.75, 0.25, 0.2634], ["Si", 0.5, 0.5, 0.2634], ["Si", 0.75, 0.75, 0.2634], ["Si", 0.125, 0.375, 0.2195], ["Si", 0.375, 0.125, 0.2195], ["Si", 0.125, 0.875, 0.2195], ["Si", 0.375, 0.625, 0.2195], ["Si", 0.625, 0.375, 0.2195], ["Si", 0.875, 0.125, 0.2195], ["Si", 0.625, 0.875, 0.2195], ["Si", 0.875, 0.625, 0.2195], ["Si", 0.0, 0.25, 0.1756], ["Si", 0.25, 0.0, 0.1756], ["Si", 0.0, 0.75, 0.1756], ["Si", 0.25, 0.5, 0.1756], ["Si", 0.5, 0.25, 0.1756], ["Si", 0.75, 0.0, 0.1756], ["Si", 0.5, 0.75, 0.1756], ["Si", 0.75, 0.5, 0.1756], ["Si", 0.125, 0.125, 0.1317], ["Si", 0.375, 0.375, 0.1317], ["Si", 0.125, 0.625, 0.1317], ["Si", 0.375, 0.875, 0.1317], ["Si", 0.625, 0.125, 0.1317], ["Si", 0.875, 0.375, 0.1317], ["Si", 0.625, 0.625, 0.1317], ["Si", 0.875, 0.875, 0.1317], ["Si", 0.0002, 0.0025, 0.0865], ["Si", 0.2512, 0.2483, 0.0867], ["Si", 0.9922, 0.507, 0.0884], ["Si", 0.2522, 0.7474, 0.0901], ["Si", 0.5002, 0.9998, 0.0873], ["Si", 0.7528, 0.2524, 0.086], ["Si", 0.5044, 0.4969, 0.0857], ["Si", 0.7508, 0.7485, 0.0858], ["Si", 0.1129, 0.3745, 0.0481], ["Si", 0.3831, 0.1285, 0.0411], ["Si", 0.1304, 0.8709, 0.0469], ["Si", 0.3727, 0.6239, 0.0451], ["Si", 0.6386, 0.3837, 0.0387], ["Si", 0.8803, 0.13, 0.0405], ["Si", 0.6243, 0.8739, 0.0428], ["Si", 0.8776, 0.6309, 0.0386], ["Si", 0.9826, 0.2825, 0.9964], ["Si", 0.2708, 0.9719, 0.0035], ["Si", 0.0326, 0.7372, 0.9982], ["Si", 0.218, 0.5151, 0.0074], ["Si", 0.5432, 0.2303, 0.9974], ["Si", 0.738, 0.0146, 0.0005], ["Si", 0.4768, 0.7655, 0.0004], ["Si", 0.7783, 0.4949, 0.9885], ["Sc", 0.6038, 0.1182, 0.539], ["O", 0.7412, 0.985, 0.5463], ["Sc", 0.3245, 0.4064, 0.8379], ["O", 0.5183, 0.2388, 0.7232], ["O", 0.3242, 0.7993, 0.5831], ["O", 0.451, 0.5155, 0.5683], ["Sc", 0.3415, 0.3187, 0.7102], ["Sc", 0.5911, 0.1957, 0.6612], ["O", 0.4025, 0.1853, 0.6469], ["O", 0.637, 0.1178, 0.9846], ["O", 0.0612, 0.2512, 0.9536], ["O", 0.7515, 0.2962, 0.6795], ["O", 0.2968, 0.399, 0.7703], ["O", 0.5031, 0.9925, 0.5767], ["O", 0.8291, 0.5378, 0.8311], ["Nd", 0.1231, 0.5057, 0.7567], ["O", 0.2615, 0.6265, 0.7119], ["O", 0.2645, 0.7115, 0.4912], ["Sc", 0.0175, 0.0222, 0.6332], ["O", 0.9333, 0.1373, 0.7202], ["O", 0.6589, 0.0367, 0.7698], ["Nd", 0.4203, 0.8612, 0.8955], ["O", 0.4667, 0.4703, 0.7222], ["O", 0.6179, 0.7542, 0.8626], ["O", 0.5101, 0.7009, 0.9541], ["O", 0.9296, 0.4257, 0.7497], ["O", 0.8583, 0.931, 0.6402], ["Nd", 0.4804, 0.8235, 0.5352], ["Sc", 0.531, 0.3659, 0.7771], ["Sc", 0.628, 0.4638, 0.6883], ["O", 0.9456, 0.7631, 0.5638], ["Nd", 0.9114, 0.6851, 0.6527], ["O", 0.4961, 0.2655, 0.5502], ["O", 0.6558, 0.3409, 0.8309], ["Sc", 0.3883, 0.5589, 0.9339], ["Sc", 0.9259, 0.315, 0.7003], ["O", 0.2251, 0.3139, 0.5774], ["O", 0.122, 0.1273, 0.4534], ["Sc", 0.1323, 0.7844, 0.577], ["O", 0.4564, 0.467, 0.4765], ["O", 0.1301, 0.3004, 0.7016], ["O", 0.1404, 0.4855, 0.8383], ["Nd", 0.3105, 0.6302, 0.6407], ["Sc", 0.8121, 0.3802, 0.7987], ["O", 0.7457, 0.7587, 0.6978], ["O", 0.4529, 0.9595, 0.8208], ["O", 0.7417, 0.5571, 0.9428], ["O", 0.2177, 0.8985, 0.8751], ["O", 0.2951, 0.4175, 0.6515], ["O", 0.7955, 0.7493, 0.4844], ["O", 0.1005, 0.9975, 0.7786], ["Nd", 0.9245, 0.5591, 0.5328], ["O", 0.4732, 0.5217, 0.8109], ["O", 0.1353, 0.5965, 0.5688], ["O", 0.2363, 0.3007, 0.4864], ["O", 0.6078, 0.9883, 0.674], ["Sc", 0.4046, 0.6171, 0.7604], ["O", 0.4324, 0.2468, 0.8217], ["Nd", 0.6295, 0.536, 0.8673], ["O", 0.7912, 0.9518, 0.9578], ["Sc", 0.6331, 0.894, 0.8156], ["Sc", 0.119, 0.1221, 0.729], ["O", 0.3975, 0.0813, 0.8983], ["O", 0.9781, 0.4434, 0.6499], ["O", 0.8062, 0.8521, 0.7876], ["O", 0.7511, 0.5421, 0.6408], ["O", 0.273, 0.4453, 0.9649], ["Nd", 0.2886, 0.2223, 0.943], ["O", 0.0051, 0.7996, 0.9518], ["Sc", 0.6886, 0.9544, 0.6094], ["O", 0.5377, 0.0193, 0.4872], ["O", 0.9617, 0.8562, 0.8708], ["O", 0.1459, 0.0086, 0.6794], ["O", 0.6905, 0.2621, 0.4922], ["O", 0.442, 0.4448, 0.8911], ["O", 0.4988, 0.2762, 0.9507], ["O", 0.7108, 0.9961, 0.8627], ["O", 0.6845, 0.1492, 0.6047], ["O", 0.2284, 0.2763, 0.8735], ["O", 0.3077, 0.6737, 0.8964], ["Nd", 0.0901, 0.1953, 0.5394], ["O", 0.9765, 0.9798, 0.4884], ["Nd", 0.7955, 0.9729, 0.7185], ["Sc", 0.0801, 0.9518, 0.9132], ["O", 0.1978, 0.0205, 0.9612], ["Nd", 0.9129, 0.0286, 0.8242], ["Nd", 0.5731, 0.1756, 0.8729], ["O", 0.617, 0.6265, 0.452], ["Nd", 0.8024, 0.6563, 0.7635], ["O", 0.875, 0.386, 0.4551], ["Nd", 0.2577, 0.501, 0.5184], ["Nd", 0.7947, 0.801, 0.9105], ["Sc", 0.5703, 0.4084, 0.5237], ["Nd", 0.1702, 0.8181, 0.7252], ["O", 0.9137, 0.2487, 0.8258], ["O", 0.8779, 0.3818, 0.9783], ["O", 0.2922, 0.1492, 0.7476], ["O", 0.2378, 0.7004, 0.7899], ["Sc", 0.5585, 0.7862, 0.6904], ["O", 0.3775, 0.875, 0.9837], ["O", 0.0573, 0.5344, 0.4749], ["Sc", 0.6121, 0.5899, 0.6014], ["O", 0.3789, 0.8606, 0.6851], ["O", 0.1179, 0.769, 0.641], ["O", 0.7123, 0.4916, 0.5533], ["Sc", 0.4036, 0.3331, 0.6037], ["Nd", 0.263, 0.0882, 0.832], ["Nd", 0.0257, 0.3263, 0.8801], ["O", 0.5345, 0.7547, 0.7533], ["O", 0.9623, 0.3577, 0.5499], ["Nd", 0.3309, 0.9878, 0.6271], ["O", 0.9927, 0.6907, 0.7258], ["O", 0.5236, 0.631, 0.6587], ["Sc", 0.8637, 0.8776, 0.5231], ["O", 0.1281, 0.6226, 0.9875], ["O", 0.0547, 0.0977, 0.8766], ["O", 0.3864, 0.8742, 0.4532], ["O", 0.6314, 0.7703, 0.5885], ["O", 0.6887, 0.4595, 0.7527], ["Nd", 0.8075, 0.3364, 0.6049], ["Sc", 0.1257, 0.3465, 0.6349], ["Nd", 0.4649, 0.0334, 0.7444], ["O", 0.1248, 0.987, 0.5821], ["O", 0.0054, 0.2001, 0.6198], ["O", 0.5662, 0.3725, 0.6344], ["Nd", 0.1372, 0.7014, 0.854]]}, "structure_after_r2scan": {"lattice_angstrom": [[10.88, 0.0, 0.0], [0.0, 10.88, 0.0], [0.0, 0.0, 30.981]], "sites_fractional": [["Si", 0.0178, 0.0181, 0.4419], ["Si", 0.2197, 0.2335, 0.4414], ["Si", 0.9857, 0.4747, 0.4353], ["Si", 0.279, 0.7624, 0.4447], ["Si", 0.4858, 0.9769, 0.4416], ["Si", 0.7624, 0.284, 0.4461], ["Si", 0.5145, 0.5228, 0.4338], ["Si", 0.7326, 0.7146, 0.4389], ["Si", 0.1227, 0.3662, 0.3925], ["Si", 0.3746, 0.1257, 0.4009], ["Si", 0.128, 0.8714, 0.4009], ["Si", 0.3708, 0.6293, 0.3936], ["Si", 0.6275, 0.3764, 0.3953], ["Si", 0.8687, 0.1287, 0.4015], ["Si", 0.6294, 0.8719, 0.3979], ["Si", 0.876, 0.6187, 0.3938], ["Si", 0.9928, 0.2437, 0.3512], ["Si", 0.2503, 0.9993, 0.3539], ["Si", 0.0025, 0.7516, 0.353], ["Si", 0.248, 0.4986, 0.3511], ["Si", 0.4984, 0.2481, 0.3533], ["Si", 0.7507, 0.0014, 0.3536], ["Si", 0.502, 0.7522, 0.3511], ["Si", 0.7497, 0.4982, 0.3497], ["Si", 0.125, 0.125, 0.3073], ["Si", 0.375, 0.375, 0.3073], ["Si", 0.125, 0.625, 0.3073], ["Si", 0.375, 0.875, 0.3073], ["Si", 0.625, 0.125, 0.3073], ["Si", 0.875, 0.375, 0.3073], ["Si", 0.625, 0.625, 0.3073], ["Si", 0.875, 0.875, 0.3073], ["Si", 0.0, 0.0, 0.2634], ["Si", 0.25, 0.25, 0.2634], ["Si", 0.0, 0.5, 0.2634], ["Si", 0.25, 0.75, 0.2634], ["Si", 0.5, 0.0, 0.2634], ["Si", 0.75, 0.25, 0.2634], ["Si", 0.5, 0.5, 0.2634], ["Si", 0.75, 0.75, 0.2634], ["Si", 0.125, 0.375, 0.2195], ["Si", 0.375, 0.125, 0.2195], ["Si", 0.125, 0.875, 0.2195], ["Si", 0.375, 0.625, 0.2195], ["Si", 0.625, 0.375, 0.2195], ["Si", 0.875, 0.125, 0.2195], ["Si", 0.625, 0.875, 0.2195], ["Si", 0.875, 0.625, 0.2195], ["Si", 0.0, 0.25, 0.1756], ["Si", 0.25, 0.0, 0.1756], ["Si", 0.0, 0.75, 0.1756], ["Si", 0.25, 0.5, 0.1756], ["Si", 0.5, 0.25, 0.1756], ["Si", 0.75, 0.0, 0.1756], ["Si", 0.5, 0.75, 0.1756], ["Si", 0.75, 0.5, 0.1756], ["Si", 0.125, 0.125, 0.1317], ["Si", 0.375, 0.375, 0.1317], ["Si", 0.125, 0.625, 0.1317], ["Si", 0.375, 0.875, 0.1317], ["Si", 0.625, 0.125, 0.1317], ["Si", 0.875, 0.375, 0.1317], ["Si", 0.625, 0.625, 0.1317], ["Si", 0.875, 0.875, 0.1317], ["Si", 0.0011, 0.0016, 0.0863], ["Si", 0.2503, 0.2492, 0.0869], ["Si", 0.991, 0.508, 0.0877], ["Si", 0.251, 0.7482, 0.0892], ["Si", 0.4995, 0.9999, 0.0873], ["Si", 0.7533, 0.2521, 0.0857], ["Si", 0.5031, 0.4982, 0.0855], ["Si", 0.7507, 0.7478, 0.0854], ["Si", 0.1132, 0.3752, 0.0479], ["Si", 0.3802, 0.1285, 0.0413], ["Si", 0.1278, 0.8701, 0.045], ["Si", 0.3716, 0.6243, 0.0437], ["Si", 0.6355, 0.3827, 0.0388], ["Si", 0.8824, 0.1293, 0.0402], ["Si", 0.6226, 0.8729, 0.0429], ["Si", 0.8748, 0.6304, 0.0366], ["Si", 0.9844, 0.2833, 0.9959], ["Si", 0.2693, 0.9746, 0.0025], ["Si", 0.0304, 0.7364, 0.9954], ["Si", 0.2169, 0.514, 0.0058], ["Si", 0.5396, 0.2288, 0.998], ["Si", 0.737, 0.0137, 0.0016], ["Si", 0.4747, 0.769, 0.9991], ["Si", 0.7725, 0.4892, 0.9879], ["Sc", 0.6079, 0.1124, 0.5398], ["O", 0.7441, 0.975, 0.547], ["Sc", 0.328, 0.4115, 0.8381], ["O", 0.516, 0.2387, 0.7222], ["O", 0.3284, 0.7912, 0.5855], ["O", 0.4485, 0.5063, 0.5688], ["Sc", 0.338, 0.3188, 0.7127], ["Sc", 0.5922, 0.1894, 0.6603], ["O", 0.4051, 0.1722, 0.6454], ["O", 0.6374, 0.1192, 0.9869], ["O", 0.0635, 0.2548, 0.9527], ["O", 0.7536, 0.2861, 0.6808], ["O", 0.2935, 0.4023, 0.771], ["O", 0.5055, 0.9879, 0.5787], ["O", 0.8187, 0.5571, 0.8295], ["Nd", 0.123, 0.5138, 0.759], ["O", 0.2601, 0.6213, 0.7103], ["O", 0.263, 0.7028, 0.4924], ["Sc", 0.0214, 0.0116, 0.6309], ["O", 0.9317, 0.1335, 0.7315], ["O", 0.6537, 0.0373, 0.7665], ["Nd", 0.4242, 0.8614, 0.8929], ["O", 0.4676, 0.4673, 0.7229], ["O", 0.6168, 0.7659, 0.863], ["O", 0.5075, 0.7083, 0.952], ["O", 0.9322, 0.4325, 0.7519], ["O", 0.8617, 0.9215, 0.6404], ["Nd", 0.4813, 0.8221, 0.5373], ["Sc", 0.5365, 0.365, 0.7782], ["Sc", 0.6282, 0.4545, 0.6888], ["O", 0.9487, 0.7473, 0.5655], ["Nd", 0.9065, 0.6893, 0.6522], ["O", 0.4996, 0.2585, 0.5508], ["O", 0.6584, 0.3498, 0.834], ["Sc", 0.3869, 0.5632, 0.9337], ["Sc", 0.9255, 0.3122, 0.705], ["O", 0.2261, 0.3038, 0.5781], ["O", 0.119, 0.1254, 0.4566], ["Sc", 0.1372, 0.773, 0.5773], ["O", 0.4549, 0.4658, 0.4778], ["O", 0.1253, 0.2924, 0.702], ["O", 0.1371, 0.4904, 0.8387], ["Nd", 0.3056, 0.6166, 0.6388], ["Sc", 0.8139, 0.3914, 0.8015], ["O", 0.7438, 0.7601, 0.6958], ["O", 0.4516, 0.9583, 0.8167], ["O", 0.7284, 0.5406, 0.9413], ["O", 0.2239, 0.9014, 0.8736], ["O", 0.2938, 0.4074, 0.6522], ["O", 0.7999, 0.7368, 0.4855], ["O", 0.1094, 0.9889, 0.7787], ["Nd", 0.9213, 0.5476, 0.5334], ["O", 0.4746, 0.5232, 0.8103], ["O", 0.1509, 0.586, 0.574], ["O", 0.2335, 0.2985, 0.4882], ["O", 0.6092, 0.9851, 0.6736], ["Sc", 0.4042, 0.6134, 0.7586], ["O", 0.4387, 0.2505, 0.8224], ["Nd", 0.6282, 0.5462, 0.8674], ["O", 0.7856, 0.9515, 0.958], ["Sc", 0.6358, 0.9055, 0.8133], ["Sc", 0.1202, 0.1155, 0.7297], ["O", 0.4029, 0.079, 0.8967], ["O", 0.9718, 0.4309, 0.6513], ["O", 0.808, 0.8592, 0.7847], ["O", 0.7495, 0.539, 0.6427], ["O", 0.2744, 0.4417, 0.9641], ["Nd", 0.2906, 0.2206, 0.9401], ["O", 0.0028, 0.8003, 0.949], ["Sc", 0.6899, 0.9481, 0.6095], ["O", 0.5374, 0.0092, 0.4894], ["O", 0.9703, 0.8637, 0.8664], ["O", 0.1436, 0.0043, 0.6791], ["O", 0.69, 0.2581, 0.4918], ["O", 0.4455, 0.4499, 0.8915], ["O", 0.4973, 0.2697, 0.9501], ["O", 0.7161, 0.0065, 0.8609], ["O", 0.6906, 0.144, 0.6041], ["O", 0.237, 0.2774, 0.8722], ["O", 0.3095, 0.6757, 0.8939], ["Nd", 0.0911, 0.1913, 0.541], ["O", 0.9733, 0.9731, 0.4894], ["Nd", 0.7922, 0.9721, 0.7176], ["Sc", 0.0858, 0.9554, 0.9101], ["O", 0.1988, 0.027, 0.96], ["Nd", 0.9262, 0.0369, 0.819], ["Nd", 0.5744, 0.1859, 0.8748], ["O", 0.6162, 0.624, 0.4529], ["Nd", 0.7996, 0.6604, 0.7608], ["O", 0.8725, 0.388, 0.4569], ["Nd", 0.2606, 0.4954, 0.5193], ["Nd", 0.7957, 0.8258, 0.9032], ["Sc", 0.5719, 0.4012, 0.5239], ["Nd", 0.1686, 0.8122, 0.7219], ["O", 0.911, 0.2536, 0.8276], ["O", 0.8765, 0.3793, 0.9789], ["O", 0.2914, 0.1502, 0.7506], ["O", 0.2301, 0.6992, 0.7871], ["Sc", 0.5567, 0.7822, 0.6894], ["O", 0.3762, 0.8789, 0.9826], ["O", 0.0567, 0.53, 0.4774], ["Sc", 0.6102, 0.5827, 0.6021], ["O", 0.3786, 0.8706, 0.6895], ["O", 0.12, 0.7647, 0.6417], ["O", 0.7153, 0.4817, 0.5549], ["Sc", 0.4024, 0.3225, 0.604], ["Nd", 0.2732, 0.0885, 0.8307], ["Nd", 0.0365, 0.3213, 0.8791], ["O", 0.5411, 0.7432, 0.7515], ["O", 0.9638, 0.3535, 0.553], ["Nd", 0.3291, 0.9791, 0.6272], ["O", 0.9875, 0.6918, 0.724], ["O", 0.5155, 0.6288, 0.6574], ["Sc", 0.866, 0.8656, 0.5244], ["O", 0.1264, 0.6209, 0.9852], ["O", 0.066, 0.1019, 0.8731], ["O", 0.3861, 0.8675, 0.4559], ["O", 0.6331, 0.763, 0.5877], ["O", 0.6924, 0.4551, 0.7525], ["Nd", 0.8096, 0.3337, 0.6079], ["Sc", 0.1212, 0.3389, 0.6352], ["Nd", 0.4618, 0.0326, 0.7407], ["O", 0.1338, 0.9808, 0.5811], ["O", 0.0058, 0.1889, 0.6187], ["O", 0.568, 0.3658, 0.6344], ["Nd", 0.1418, 0.7093, 0.8521]]}, "definitions": "The barrier for holes is the channel's valence edge less the insulator's, and that for electrons is the insulator's conduction edge less the channel's. By our own rule, the glass's valence edge passes over one filled level for every 20 anions, which in oxides usually puts it 0.2 to 0.7 eV under the highest, and with nitrogen can put it further. Its conduction edge passes over up to as many empty levels that are spread over fewer than ten atoms.", "run_times": ["r²SCAN and HSE06 on the channel's crystal in our DFT code (8 atoms): 26 s on 16 vCPUs (Intel Xeon).", "melt, quench and vibrations of the glass with PET-MAD, 6 runs (100 atoms): 2,525 to 7,124 s each on 4 vCPUs (AMD EPYC).", "r²SCAN relaxation of the glass in our DFT code, 6 runs (100 atoms): 123 to 867 s each on 16 vCPUs (AMD EPYC, Intel Xeon).", "levels of the glass in our DFT code, once with HSE06 and twice with dielectric-dependent PBE0, 6 runs (100 atoms): 252 to 1,923 s each on 16 vCPUs (AMD EPYC).", "melt and quench of the insulator on the channel with PET-MAD, 10 runs (214 atoms): 1,047 to 3,923 s each on 16 vCPUs (AMD EPYC).", "r²SCAN relaxation of the stack in our DFT code, 10 runs (214 atoms): 173 to 305 s each on 16 vCPUs (AMD EPYC, Intel Xeon)."]}